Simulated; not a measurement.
{"formula": "RhPt12In3", "space_group": "P4/mmm", "property": "orbital make-up of the electronic states", "method": {"name": "r²SCAN, with Löwdin's projections of the states", "program": "our DFT code", "known_error": "In our tests on 61 crystals, our DFT code and VASP agreed within 0.05 eV on a centre and 1 point on a share nine times in ten, but another choice of orbitals often changes a share by 10 to 60% of itself, and typically moves a centre by 0.1 eV, or by 0.3 for an early metal's d and 0.7 for a metal's p."}, "notes": ["Our DFT code projects the states on free atoms' orbitals, made orthogonal by Löwdin's method, and our own script averages over energy, so counts and shares are approximate.", "A shell's centre is the mean energy of the middle 80% of its filled states, over all its element's atoms, and its marks are the means around their 10% and 90% points. Its count includes its share of the bonds, so a formally empty shell has one too.", "Energies are from the Fermi level, and states are counted down to −12 eV, or −17 for In 5s and In 5p. A shell may have gaps between its marks, so its centre is a mean and needn't be a level. Weight in a distant band can pull a mark far out, and the centre too.", "Densities of states are of both spins, and are converged to about 5%, except beside narrow peaks and in dips. Those at the Fermi level are averaged over about 0.1 eV, so beside a steep edge they take in its tail.", "The rest of the states lies in shells that aren't named, such as most elements' outer s, or in no orbital, as between the atoms. Most metals' empty p shells aren't projected on, so their neighbours' counts and shares take in part of that weight.", "These states are calculated without spin–orbit coupling, which would split In 5p and Pt 5d.", "The remaining notes are on the crystal's structure and ground state.", "The magnetic orders were compared without spin–orbit coupling, which is strong on Rh, and can change which is lowest.", "r²SCAN can give a metal moments that are too large, or that the real one lacks, and can choose the wrong order."], "caution": "The crystal's structure or ground state is in some doubt; see the notes after the results.", "structure": {"cell": {"a": 3.997, "c": 15.909}, "sites": [["Rh", "1a", 0, 0, 0], ["Pt", "1c", 0.5, 0.5, 0], ["Pt", "1d", 0.5, 0.5, 0.5], ["Pt", "2h", 0.5, 0.5, 0.246], ["Pt", "4i", 0, 0.5, 0.1198], ["Pt", "4i", 0, 0.5, 0.3733], ["In", "1b", 0, 0, 0.5], ["In", "2g", 0, 0, 0.2478]], "relaxed_in": "r²SCAN", "starting_structure": "a calculated one from the Alexandria database"}, "values": {"filled_shells": {"Rh 4d": {"electrons_per_atom": 8.1, "centre_eV": -2.78, "lower_mark_eV": -5.7, "upper_mark_eV": -0.5}, "Pt 5d": {"electrons_per_atom": 9.0, "centre_eV": -3.28, "lower_mark_eV": -5.7, "upper_mark_eV": -1.0}, "In 5s": {"electrons_per_atom": 1.1, "centre_eV": -6.7, "lower_mark_eV": -9.3, "upper_mark_eV": -0.9}, "In 5p": {"electrons_per_atom": 2.1, "centre_eV": -4.83, "lower_mark_eV": -7.7, "upper_mark_eV": -1.7}}, "states_at_the_fermi_level_per_eV_per_atom": 0.81, "mean_states_per_eV_per_atom_in_ranges_from_the_fermi_level": {"−1.5 to 0 eV": 0.98, "−0.3 to 0 eV": 0.85, "0 to 0.3 eV": 0.77, "0 to 1.5 eV": 0.39}, "shares_at_the_fermi_level_percent": {"Pt 5d": 80, "Rh 4d": 10, "In 5p": 2, "In 5s": 2, "the rest": 5}, "states_at_the_fermi_level_per_eV_per_atom_of_its_element": {"Rh 4d": 1.35, "Pt 5d": 0.87, "In 5s": 0.082, "In 5p": 0.084}}, "ground_state": {"method": "r²SCAN", "program": "our DFT code", "energy_above_hull_meV_per_atom": 10, "magnetic_order": "ferromagnetic", "kind_of_order_is_decided_in_this_method": false}, "notes_on_the_results": {"notes": ["Within 1.5 eV of the Fermi level the density of states, per eV and atom and averaged over about 0.1 eV, is highest (1.42) at the lower end of that range. Within 1.5 eV of the Fermi level it is lowest (0.16) at +1.25 eV.", "The remaining notes are on the crystal's structure and ground state.", "The magnetic order is undecided, since the lowest states are too close to rank with confidence."]}, "run_times": {"this_property": ["Our DFT code, r²SCAN single point with density of states, 2 runs (16 atoms, 1,445-point k-mesh for the density of states, spin-polarised): 63 s (243 k-points) and 1.9 min (784 k-points) on 16 vCPUs (AMD EPYC)."]}}